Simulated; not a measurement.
{"formula": "AsSCl", "space_group": "P2_1/c", "property": "spin–orbit splittings at the band edges", "method": {"name": "r²SCAN with spin–orbit coupling", "program": "dft", "known_error": "In our tests on 11 semiconductors with no atom heavier than tellurium, r²SCAN's split-off energies were typically 5% under the measured ones (in Carrier and Wei, arXiv:cond-mat/0403409), while its gaps are usually too narrow, and its spin splittings have had only one test against measurement (Sakano et al., arXiv:1205.3005)."}, "notes": ["The bands, and so the gap, were made self-consistent with spin–orbit coupling, with no atom moved.", "The crystal has an inversion, which with time reversal keeps every level twofold, so no band's spins are split.", "Coordinates of k are in the reciprocal axes of the conventional cell.", "The remaining notes are on the crystal's structure and ground state.", "The gap in r²SCAN+rVV10 is typically 20 to 30% too narrow, by our tests."], "caution": "The crystal's structure or ground state is in some doubt; see the notes after the results.", "values": {"r²SCAN_gap_without_the_coupling_eV": 2.33, "r²SCAN_gap_with_the_coupling_eV": 2.32, "valence_top_at": "near k = (0, 0.17, 0)", "conduction_bottom_at": "zone-boundary point k = (0.5, 0, 0)", "valence_spin_splitting_meV": 0, "valence_spin_splitting_coefficient_α_eV_Å": 0, "conduction_spin_splitting_meV": 0, "conduction_spin_splitting_coefficient_α_eV_Å": 0}, "structure": {"cell": {"a": 8.119, "b": 4.12, "c": 11.608, "beta": 130.14}, "sites": [["As", "4e", 0.2248, 0.1682, 0.3669], ["S", "4e", 0.0874, 0.5437, 0.1815], ["Cl", "4e", 0.3432, 0.0233, 0.0696]], "relaxed_in": "r²SCAN+rVV10", "starting_structure": "a calculated one from the Open Quantum Materials Database"}, "ground_state": {"method": "r²SCAN+rVV10", "program": "dft", "energy_above_hull_meV_per_atom": 6, "magnetic_order": "none"}, "notes_on_the_results": {"notes": ["Without the coupling, neither edge is a threefold level that lies clear of the other bands, so no split-off energy is given.", "The remaining notes are on the crystal's structure and ground state.", "Learned potentials relaxed some other structures of this formula and put them higher, and DFT didn't calculate them, so one may still be lower."]}, "run_times": {"this_property": ["r²SCAN single point, 2 runs (12 atoms): 13 s (36 k-points) and 25 s (140 k-points) on 4 vCPUs (Intel Xeon).", "r²SCAN single point with band energies (12 atoms, 36 k-points, bands at 93 k-points): 6 s on 16 vCPUs (AMD EPYC).", "r²SCAN single point with band energies (12 atoms, 36 k-points, bands at 41 k-points): 12 s on 4 vCPUs (AMD EPYC).", "r²SCAN+SOC single point with band energies (12 atoms, 36 k-points, with a search for the band edges over many further k-points): 16 s on 16 vCPUs (Intel Xeon).", "Together these used 9.2 vCPU-minutes."]}}